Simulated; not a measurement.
{"material": "amorphous Ba₀.₇La₀.₃O₁.₁₅ on GaN", "family": "amorphous insulators on GaN and silicon carbide", "design": {"channel": "GaN", "host": "Ba", "guest": "La", "share": 0.3, "nitrogen": 0}, "what": "one cell of amorphous Ba₀.₇La₀.₃O₁.₁₅", "formula": "Ba28La12O46", "method": "Quenched from the melt with the learned potential PET-MAD, which also gave the vibrations, and relaxed with its cell in r²SCAN (our DFT code). The gap with vibrations is from one snapshot, so its difference from the gap at rest is noisy. A gap is at Γ. It passes over one filled level for every 20 anions, and up to as many empty ones that are spread over fewer than ten atoms. The optical permittivity is from r²SCAN in VASP.", "check_against_measurements": {"summary": "Barriers for holes were compared with 18 photoemission values from three groups, mostly of simple oxides on GaN. A change of insulator within one group's values was 0.63 eV off, against 1.03 eV for predicting no change, but among the metal oxides alone it was hardly better than predicting no change. Barriers for electrons failed the same check (1.6 eV off, no better than no change), and oxynitrides, the interface's own dipole and the other properties are unchecked.", "properties": {"barrier for holes": {"bar": "missed, with an error in a change of 0.63 eV, where 0.5 was allowed and predicting no change gives 1.03", "least_change_taken_as_resolved": "0.65 eV"}}, "failed": {"barrier for electrons": "an error in a change of 1.63 eV, against a bar of 0.50 and 1.60 for predicting no change"}}, "known_limit": "Against 12 measured cases on GaN and SiC, ten of this method's conduction edges were within about 0.8 eV, as often high as low. MgO's was about 3 eV too low, and that of an oxide of Al and Ti 1.5 eV too high. So a change in the barrier for electrons between insulators was no better than predicting none.", "caveats": ["By our own rule, a cell is partly crystallised if its cations' strongest Bragg peak is over half a perfect crystal's. Glassy ones have 0.15 to 0.4 of it, and some lie between.", "The hybrid's gaps of these glasses can miss those of real films by about 2 eV either way. Silica's is 9.9 eV against a measured 8.9 (Afanas'ev and Stesmans, 2000), and MgO's barriers on GaN are 2.3 eV for holes and 0.1 for electrons, against a measured 1.2 and 2.8 (Supardan and colleagues, 2019)."], "quench_ps": 13.8, "partly_crystallised": false, "density_g_cm3": 5.283, "optical_permittivity_zz": 3.659, "gap_ev": {"r2scan": 2.629, "hse06": 3.514, "dielectric_dependent_pbe0": 4.43, "dielectric_dependent_pbe0_with_vibrations": 4.395}, "cations": {"Ba": {"anions_around": 4.857, "median_bond_angstrom": 2.642}, "La": {"anions_around": 5.417, "median_bond_angstrom": 2.405}}, "largest_force_left_ev_angstrom": 0.032, "structure_from_learned_potential": {"lattice_angstrom": [[12.711, 0.0, 0.0], [0.0, 12.711, 0.0], [0.0, 0.0, 12.711]], "sites_fractional": [["Ba", 0.846, 0.1981, 0.3081], ["O", 0.8543, 0.3958, 0.2383], ["O", 0.967, 0.2638, 0.7016], ["O", 0.0194, 0.9599, 0.3661], ["O", 0.8674, 0.5972, 0.9306], ["Ba", 0.9893, 0.7664, 0.2941], ["O", 0.4203, 0.3502, 0.2303], ["Ba", 0.4378, 0.1526, 0.8505], ["Ba", 0.7384, 0.9184, 0.1595], ["O", 0.1234, 0.4941, 0.6561], ["O", 0.5844, 0.6409, 0.99], ["O", 0.8896, 0.2886, 0.4833], ["La", 0.4873, 0.9484, 0.0462], ["La", 0.5879, 0.3678, 0.2768], ["Ba", 0.2076, 0.9262, 0.9679], ["Ba", 0.1897, 0.6821, 0.7463], ["O", 0.1013, 0.0971, 0.9457], ["Ba", 0.6036, 0.061, 0.4433], ["Ba", 0.1338, 0.878, 0.526], ["O", 0.7316, 0.9068, 0.3736], ["O", 0.8107, 0.1028, 0.1326], ["La", 0.3888, 0.1726, 0.1788], ["O", 0.8684, 0.687, 0.4385], ["O", 0.764, 0.0751, 0.5825], ["O", 0.1338, 0.7087, 0.4182], ["O", 0.1194, 0.399, 0.9074], ["Ba", 0.9793, 0.864, 0.806], ["O", 0.3131, 0.5458, 0.8732], ["O", 0.8879, 0.4975, 0.6084], ["O", 0.3092, 0.9558, 0.5122], ["Ba", 0.3699, 0.8971, 0.3184], ["O", 0.3111, 0.0005, 0.1385], ["Ba", 0.7509, 0.5224, 0.1017], ["La", 0.0289, 0.6016, 0.5286], ["La", 0.1875, 0.5575, 0.0139], ["O", 0.3349, 0.255, 0.9961], ["O", 0.6632, 0.2412, 0.378], ["Ba", 0.1156, 0.123, 0.7435], ["La", 0.9595, 0.6981, 0.0418], ["O", 0.0629, 0.2227, 0.1954], ["Ba", 0.5064, 0.6629, 0.1851], ["Ba", 0.8619, 0.9231, 0.5135], ["La", 0.1582, 0.2633, 0.0222], ["O", 0.8107, 0.7197, 0.1795], ["O", 0.3983, 0.6935, 0.3572], ["La", 0.0338, 0.4133, 0.2295], ["Ba", 0.4289, 0.4283, 0.0433], ["Ba", 0.9847, 0.0409, 0.0986], ["O", 0.1156, 0.7236, 0.9317], ["Ba", 0.4563, 0.647, 0.5321], ["Ba", 0.1484, 0.1033, 0.3353], ["Ba", 0.2578, 0.3945, 0.7643], ["O", 0.061, 0.6031, 0.1661], ["O", 0.7953, 0.8442, 0.7383], ["Ba", 0.4273, 0.6976, 0.8973], ["O", 0.0656, 0.4583, 0.4009], ["Ba", 0.7859, 0.67, 0.6465], ["Ba", 0.6954, 0.1998, 0.0076], ["La", 0.3614, 0.9228, 0.6911], ["La", 0.0488, 0.3323, 0.5443], ["Ba", 0.6657, 0.002, 0.7562], ["Ba", 0.7256, 0.7629, 0.9231], ["Ba", 0.3536, 0.1547, 0.5338], ["O", 0.4928, 0.0448, 0.6542], ["O", 0.6434, 0.9377, 0.9621], ["O", 0.1896, 0.4147, 0.1278], ["Ba", 0.9576, 0.4543, 0.7984], ["O", 0.3795, 0.7436, 0.6927], ["Ba", 0.244, 0.5828, 0.2982], ["O", 0.9206, 0.8692, 0.0102], ["O", 0.1548, 0.1919, 0.5084], ["O", 0.641, 0.6875, 0.5192], ["O", 0.705, 0.1966, 0.7973], ["Ba", 0.8041, 0.4622, 0.4252], ["O", 0.388, 0.9391, 0.8843], ["O", 0.6453, 0.5462, 0.2972], ["O", 0.4159, 0.1016, 0.3415], ["La", 0.7064, 0.7219, 0.3573], ["O", 0.0151, 0.7419, 0.6469], ["O", 0.1734, 0.9213, 0.7372], ["La", 0.7964, 0.2374, 0.6458], ["O", 0.2955, 0.1968, 0.7329], ["O", 0.3324, 0.6181, 0.1014], ["O", 0.5389, 0.8575, 0.1963], ["O", 0.6194, 0.3711, 0.0988], ["O", 0.5214, 0.1211, 0.0721]]}, "structure_after_r2scan": {"lattice_angstrom": [[13.212, -0.174, 0.612], [-0.174, 12.707, 0.237], [0.612, 0.237, 11.733]], "sites_fractional": [["Ba", 0.7762, 0.2024, 0.3132], ["O", 0.837, 0.3789, 0.2071], ["O", 0.9362, 0.2678, 0.7044], ["O", 0.0207, 0.9647, 0.349], ["O", 0.8701, 0.6176, 0.8868], ["Ba", 0.0309, 0.7848, 0.2707], ["O", 0.3867, 0.3291, 0.3471], ["Ba", 0.4597, 0.1656, 0.8368], ["Ba", 0.6867, 0.9348, 0.1471], ["O", 0.1315, 0.5012, 0.6386], ["O", 0.5787, 0.606, 0.9644], ["O", 0.8974, 0.2892, 0.4441], ["La", 0.4399, 0.9523, 0.072], ["La", 0.5593, 0.3763, 0.3488], ["Ba", 0.1721, 0.9117, 0.9683], ["Ba", 0.2006, 0.6828, 0.7222], ["O", 0.112, 0.0999, 0.9629], ["Ba", 0.5764, 0.0203, 0.4513], ["Ba", 0.1192, 0.9074, 0.53], ["O", 0.7223, 0.9011, 0.358], ["O", 0.7885, 0.1029, 0.1175], ["La", 0.4423, 0.2099, 0.1798], ["O", 0.8899, 0.6975, 0.4128], ["O", 0.7386, 0.0884, 0.5472], ["O", 0.1637, 0.7452, 0.4105], ["O", 0.1427, 0.3873, 0.9021], ["Ba", 0.9716, 0.8473, 0.8073], ["O", 0.3276, 0.5566, 0.8366], ["O", 0.911, 0.5005, 0.5983], ["O", 0.3059, 0.9779, 0.5038], ["Ba", 0.3526, 0.8042, 0.3992], ["O", 0.3207, 0.0736, 0.1738], ["Ba", 0.7285, 0.5023, 0.102], ["La", 0.0478, 0.6072, 0.5053], ["La", 0.196, 0.5491, 0.0111], ["O", 0.3764, 0.2709, 0.0], ["O", 0.6671, 0.3465, 0.4967], ["Ba", 0.1121, 0.1408, 0.7516], ["La", 0.9479, 0.6814, 0.0369], ["O", 0.0666, 0.2185, 0.1863], ["Ba", 0.5113, 0.6624, 0.1924], ["Ba", 0.8503, 0.9384, 0.4961], ["La", 0.1965, 0.2512, 0.0276], ["O", 0.767, 0.7164, 0.1348], ["O", 0.4188, 0.6105, 0.3937], ["La", 0.0162, 0.3905, 0.2217], ["Ba", 0.4474, 0.4578, 0.9987], ["Ba", 0.9679, 0.0545, 0.123], ["O", 0.1138, 0.6973, 0.9222], ["Ba", 0.4921, 0.6112, 0.576], ["Ba", 0.1617, 0.1098, 0.3212], ["Ba", 0.2674, 0.4015, 0.7318], ["O", 0.0342, 0.5632, 0.1319], ["O", 0.8061, 0.8676, 0.723], ["Ba", 0.4328, 0.721, 0.892], ["O", 0.0763, 0.4595, 0.3841], ["Ba", 0.8147, 0.6699, 0.6529], ["Ba", 0.6956, 0.2261, 0.0059], ["La", 0.3478, 0.9399, 0.6939], ["La", 0.0323, 0.3282, 0.537], ["Ba", 0.6563, 0.9922, 0.7658], ["Ba", 0.7111, 0.7397, 0.928], ["Ba", 0.3441, 0.1799, 0.5167], ["O", 0.4956, 0.0345, 0.659], ["O", 0.58, 0.8755, 0.9632], ["O", 0.1998, 0.4054, 0.1397], ["Ba", 0.9744, 0.4551, 0.7989], ["O", 0.3829, 0.7692, 0.6467], ["Ba", 0.2756, 0.4904, 0.3135], ["O", 0.986, 0.8585, 0.0578], ["O", 0.1516, 0.1942, 0.5196], ["O", 0.666, 0.674, 0.5342], ["O", 0.6667, 0.1961, 0.7959], ["Ba", 0.8108, 0.4724, 0.4194], ["O", 0.3605, 0.9142, 0.9012], ["O", 0.6524, 0.5434, 0.2996], ["O", 0.5667, 0.1866, 0.3248], ["La", 0.7299, 0.7166, 0.3485], ["O", 0.0225, 0.7422, 0.6394], ["O", 0.1544, 0.9346, 0.7467], ["La", 0.7666, 0.247, 0.626], ["O", 0.3025, 0.2008, 0.7293], ["O", 0.3447, 0.6133, 0.0958], ["O", 0.4925, 0.8583, 0.2303], ["O", 0.5706, 0.3661, 0.1382], ["O", 0.5407, 0.1025, 0.0517]]}, "run_times": ["r²SCAN and HSE06 on the channel's crystal in our DFT code (4 atoms): 11 s on 16 vCPUs (Intel Xeon).", "melt, quench and vibrations of the glass with PET-MAD, 6 runs (86 atoms): 1,152 to 1,899 s each on 4 vCPUs (AMD EPYC).", "r²SCAN relaxation of the glass in our DFT code, 6 runs (86 atoms): 140 to 1,143 s each on 16 vCPUs (AMD EPYC, Intel Xeon).", "levels of the glass in our DFT code, once with HSE06 and twice with dielectric-dependent PBE0, 6 runs (86 atoms): 268 to 925 s each on 16 vCPUs (AMD EPYC, Intel Xeon).", "melt and quench of the insulator on the channel with PET-MAD, 10 runs (276 atoms): 622 to 3,044 s each on 16 vCPUs (AMD EPYC, Intel Xeon).", "r²SCAN relaxation of the stack in our DFT code, 10 runs (366 atoms): 561 to 1,652 s each on 16 vCPUs (AMD EPYC, Intel Xeon)."]}